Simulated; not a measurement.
{"fragment": "CH2CHCC", "formula": "C4H3", "face": "CoAl(110)", "about": "Part of a network of reactions for the thermal atomic layer deposition of CoAl on itself. The slab was cut from the crystal at rev-vdW-DF2's lattice (a = 2.839 Å), and is 6.2 Å thick, with its lowest 50% of atoms held and Al and Co outermost. It's the face that NiAl and RhAl have lowest in rev-vdW-DF2, and its surface energy is 5% above that of CoAl's own lowest, (210), at the middle of the film's range of chemical potentials. In rev-vdW-DF2's tests of this slab with Cl, CO and an adatom, a finer k-mesh than the energies' moved an energy of adsorption by up to 0.02 eV (0.8%), a wider cell (where the site was the same) by 0.006 eV (0.3%), and more held layers by 0.04 eV (1.9%), where the percentages are of those energies' mean size. The clean slab has no moment in rev-vdW-DF2, but r²SCAN+rVV10 has a magnetic state that is 41 meV an atom lower, which isn't used.", "method": "Plane-wave PAW DFT. rev-vdW-DF2 made the structures and vibrations, from starts that learned potentials proposed, and r²SCAN+rVV10, optB88-vdW and RPBE are single points on those structures. optB88-vdW is close kin to rev-vdW-DF2, so their agreement shows little, and RPBE has no dispersion, so it binds large fragments too weakly. A star marks what is adsorbed. Each fragment is alone in its cell on a clean face, where a film that grows is crowded and rough. Energies are electronic, with no zero-point energy unless they say so. The slab is Al32Co32, with its lowest 32 atoms held, in a cell of 0.91 nm² by 22.5 Å, with a dipole correction. Its k-mesh is 2×2 shifted for structures and 3×3 shifted for energies, which are extrapolated from a Gaussian smearing of 0.2 eV. Each energy had a search for lower electronic states. rev-vdW-DF2's also tested for a magnet, and the other methods have spin only where it found one. Free molecules and solids were relaxed in rev-vdW-DF2 too, in cells and meshes of their own, and each method has one cutoff for them and the slab. Atoms count as bonded within 1.22 times the sum of their covalent radii plus 0.1 Å, and hollows of different stacking aren't told apart. Wavenumbers are with the slab held still, so by the reduced mass the stretch of a bond to one of its atoms is too low, by up to about half where that atom is much the lighter.", "search": "The learned potential PET-MAD relaxed 112 starts, which were made by docking it at random sites. It then tried 64 changes to the lowest. Another learned potential relaxed 144 more starts. DFT relaxed 5 of the proposed structures.", "known_errors": ["Against 9 binding energies of H, O and small molecules on Ru, Rh and Ir, derived from measurements, the mean absolute error was 0.33 eV (29% of the mean size) in rev-vdW-DF2, 0.49 (43%) in r²SCAN+rVV10, 0.33 (29%) in optB88-vdW and 0.29 (25%) in RPBE. In rev-vdW-DF2, all of them were too strong. RPBE's error is mostly that of NH₃ and two alkanes, which it binds too weakly or not at all. In rev-vdW-DF2, 7 differences between them of over 0.2 eV (0.61 on average) were 25% off, and 100% had the right sign. So rev-vdW-DF2 missed our pass mark (0.2 eV and 25%, with differences under 50% off and 85% right in sign). Trends between faces are barely tested. No measured case had a halogen, a precursor or a large ligand, or was on Mo or a compound.", "A random 75 early fragments were searched again, about three times as hard and from another seed. In rev-vdW-DF2 that found a state over 0.1 eV lower (3% of a mean formation energy) in 6 of them, by at most 0.8 eV. The larger ones among them had had about 50 to 65 starts on PET-MAD, where later ones have 112."], "formation_energy_eV": {"reaction": "4 CH4(g) → CH2CHCC* + 6.5 H2(g)", "rev-vdW-DF2": 4.52, "r²SCAN+rVV10": 4.86, "optB88-vdW": 4.62, "RPBE": 5.86, "range": "1.34 eV, 27% of their mean size (0.34 eV without RPBE)", "signs": "agree"}, "in_rev-vdW-DF2": {"bonded": "C to 1 Al and 2 Co; C to 1 Co; C to 1 Al and 1 Co; H to 1 Co", "bonds_to_the_slab_Å": {"C1–Co(s)": [1.82, 2.02], "C1–Al(s)": [2.22], "C2–Co(s)": [1.96], "C5–Co(s)": [2.1], "C5–Al(s)": [2.37], "H7–Co(s)": [1.7]}, "own_bonds_Å": {"C1–C2": 1.33, "C2–C3": 1.39, "C3–H4": 1.1, "C3–C5": 1.43, "C5–H6": 1.09, "C5–H7": 1.19}, "bader_charge_e": -1.39, "bader_charges_e": {"C1": -0.7, "C2": -0.4, "C3": -0.01, "H4": 0.06, "C5": -0.38, "H6": 0.03, "H7": 0.0}, "work_function_eV": {"clean": 5.0, "with_it": 4.52}, "d_band_centre_of_the_bonded_atoms_when_clean_eV": -0.72, "largest_move_of_a_slab_atom_Å": 0.19, "wavenumbers_cm-1": "113 197 236 312 336 384 390 479 582 722 798 929 1021 1075 1155 1318 1372 1642 2093 3022 3038", "poses_and_their_eV_above_it_on_the_structures_mesh": [["C to 1 Al and 2 Co; C to 1 Co; C to 1 Al and 1 Co; H to 1 Co", 0.0], ["C to 1 Al and 2 Co; C to 1 Co", 0.07], ["C to 1 Al and 2 Co; C to 2 Al and 1 Co; C to 1 Al and 1 Co; C to 1 Co", 0.12], ["C to 1 Al and 2 Co; C to 1 Al and 1 Co; C to 1 Co; C to 2 Co; H to 1 Co", 0.15], ["C to 2 Al and 1 Co (×2); C to 1 Co; C to 1 Al and 2 Co; H to 1 Co", 0.23]], "structure_Å": "C1 0.00 0.00 1.18; C2 -0.91 -0.87 1.62; C3 -1.90 -1.50 2.36; H4 -2.24 -1.08 3.32; C5 -2.52 -2.68 1.85; H6 -3.33 -3.08 2.48; H7 -1.75 -3.55 1.60; Al(s) -1.51 1.08 -0.03; Co(s) 0.97 0.90 -0.07; Co(s) -0.48 -1.36 -0.22; Al(s) -3.10 -1.28 0.03; Co(s) -2.20 -3.54 -0.04"}, "run_times": ["a search for a fragment's poses with the learned potential PET-MAD (71 atoms): 432 s on 16 vCPUs (AMD EPYC).", "relaxations with a learned potential, and not DFT (71 atoms): 13 s on one shared H100.", "rev-vdW-DF2 relaxation of a slab, 6 runs (64 to 71 atoms): 17 to 104 s each on 16 vCPUs (AMD EPYC).", "rev-vdW-DF2 single point on a slab, with a search for lower electronic states, 4 runs (64 to 71 atoms): 11 to 571 s each on 16 vCPUs (AMD EPYC).", "r²SCAN+rVV10 single point on a slab, with a search for lower electronic states, 2 runs (64 to 71 atoms): 62 to 146 s each on 16 vCPUs (AMD EPYC).", "optB88-vdW single point on a slab, with a search for lower electronic states, 2 runs (64 to 71 atoms): 23 to 46 s each on 16 vCPUs (AMD EPYC).", "RPBE single point on a slab, with a search for lower electronic states, 2 runs (64 to 71 atoms): 15 to 37 s each on 16 vCPUs (AMD EPYC).", "rev-vdW-DF2 force constants of an adsorbate by finite differences in the DFT code, 2 runs (71 atoms): 234 to 296 s each on 16 vCPUs (AMD EPYC)."]}